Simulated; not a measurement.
{"step": "Ni(tmeda)Cl2* + Si* → Ni(tmeda)Cl* + SiCl*", "abbreviations": {"tmeda": "tetramethylethylenediamine, C6H16N2"}, "face": "NiSi(111)", "about": "Part of a network of reactions for the thermal atomic layer deposition of NiSi on itself. The slab was cut from the crystal at rev-vdW-DF2's lattice (a = 5.156, b = 3.364, c = 5.600 Å), and is 8.2 Å thick, with its lowest 57% of atoms held and Ni and Si outermost. In rev-vdW-DF2 it had the lowest surface energy, by only 1 to 3%, of 39 endings of 9 low-index faces that aren't polar, each in its smallest cell, at chemical potentials midway between those of the film's equilibria with its two neighbouring solids. In rev-vdW-DF2's tests of this slab with Cl, CO and an adatom, a finer k-mesh than the energies' moved an energy of adsorption by up to 0.01 eV (0.8%), a wider cell (where the site was the same) by 0.009 eV (0.7%), and more held layers by 0.03 eV (2.3%), where the percentages are of those energies' mean size.", "method": "Plane-wave PAW DFT in our DFT code. rev-vdW-DF2 made the structures and vibrations, from starts that learned potentials proposed, and r²SCAN+rVV10, optB88-vdW and RPBE are single points on those structures. optB88-vdW is close kin to rev-vdW-DF2, so their agreement shows little, and RPBE has no dispersion, so it binds large fragments too weakly. A star marks what is adsorbed. Each fragment is alone in its cell on a clean face, where a film that grows is crowded and rough. Energies are electronic, with no zero-point energy unless they say so. The slab is Ni56Si64, with its lowest 68 atoms held, in a cell of 1.54 nm² by 27.5 Å, with a dipole correction. Its k-mesh is 2×2 shifted for structures and 3×3 shifted for energies, which are extrapolated from a Gaussian smearing of 0.2 eV. Each energy had a search for lower electronic states. rev-vdW-DF2's also tested for a magnet, and the other methods have spin only where it found one. Wavenumbers are with the slab held still, so by the reduced mass the stretch of a bond to one of its atoms is too low, by up to about half where that atom is much the lighter. Reactants and products are each at their lowest found, and apart, from runs that aren't among those timed here. For a metal complex that any cycle doses, a whole silane, H2, O2, O3 and N2O, that is only among the forms in which it lands from the gas. Atoms count as bonded within 1.22 times the sum of their covalent radii plus 0.1 Å, and hollows of different stacking aren't told apart.", "search": "The learned potential PET-MAD began 36 scans and 80 guesses with the bonds half made, and refined the lowest. Another learned potential climbed from 32 copies of the lowest tops. DFT tried 1 of the lowest paths, and a lower one may exist. Moves between sites and conformers are taken to be faster than the step. One calculator jumped between all these structures, which is the likely cause of any warning on its trajectory's energy.", "known_errors": ["Against 15 barriers of small molecules on Ru, Rh, Ir and NiAl, derived from measurements (three are those of functionals that match molecular beams, one of them RPBE), the mean absolute error was 0.41 eV (46% of the mean size) in rev-vdW-DF2, 0.50 (55%) in r²SCAN+rVV10, 0.35 (39%) in optB88-vdW and 0.16 (18%) in RPBE. On average rev-vdW-DF2 put the 7 from the gas 0.56 eV (77%) too low, the 5 splittings on the surface 0.29 eV (31%) too low and the 3 recombinations 0.28 eV (22%) too high. In rev-vdW-DF2, 29 differences between them of over 0.2 eV (0.87 on average) were 58% off, and 86% had the right sign. So rev-vdW-DF2 missed our pass mark (0.2 eV and 25%, with differences under 50% off and 85% right in sign). RPBE met it. Trends between faces are barely tested. No measured case had a halogen, a precursor or a large ligand, or was on Mo or a silicide.", "In all 26 whole reactions that were checked against tabulated enthalpies (of metal halides, carbonyls and RuO₄), all four methods put the way from the gaseous precursor to the film too far uphill, by a mean 1.6 to 1.9 eV a molecule (47% to 57% of the mean size). Their spread doesn't show this error, and how it's shared among the steps is unknown.", "A random 162 steps were searched again on PET-MAD alone, about three times as hard and from another seed. In rev-vdW-DF2 its top was over 0.1 eV lower (about 14% of a typical barrier) in 24, and that much higher in 11. Only 10 of the lower ones were converged saddles that lead to the products, and those were at most 0.5 eV lower.", "As a test of the program alone, VASP made r²SCAN+rVV10 single points on the same structures for 1099 steps of smaller fragments without spin. Its barriers differed from our DFT code's by a mean 0.004 eV (0.6% of their mean size), and by at most 0.03."], "outcome": "On the lowest proposed path DFT couldn't converge this step's saddle, so the barrier is only an estimate, which may be too high or too low. The top is no stationary point: DFT relaxed it with its reacting coordinates held where PET-MAD's path was highest, and with springs on any other bond within the adsorbate that was about to part. ", "reaction_energy_eV": {"rev-vdW-DF2": -1.98, "r²SCAN+rVV10": -1.84, "optB88-vdW": -1.81, "RPBE": -1.72, "range": "0.26 eV, 14% of their mean size (0.17 eV without RPBE)", "signs": "agree"}, "in_rev-vdW-DF2": {"apart": {"Ni(tmeda)Cl2*": "Ni to 1 Si; Cl to 1 Si (×2)", "Si*": "Si to 2 Ni and 3 Si", "Ni(tmeda)Cl*": "Ni to 2 Ni and 3 Si; N to 1 Si; Cl to 1 Si", "SiCl*": "Si to 2 Ni and 3 Si"}, "at_the_top": {"bonds_to_the_slab_Å": {"Cl26–Ni(s)": [2.39], "Cl27–Si(s)": [2.27], "Si28–Ni(s)": [2.28], "Si28–Si(s)": [2.36, 2.61, 2.92]}, "own_bonds_Å": {"Ni1–N6": 2.06, "C11–C14": 1.51, "Ni1–N17": 2.02, "C14–N17": 1.49, "Ni1–Cl26": 2.19, "Ni1–Cl27": 2.52, "Cl27–Si28": 2.65}, "bader_charge_e": -0.15, "bader_charges_e": {"Ni1": 0.61, "C2": 0.3, "N6": -0.93, "C7": 0.28, "C11": 0.31, "C14": 0.3, "N17": -0.93, "C18": 0.28, "C22": 0.3, "Cl26": -0.55, "Cl27": -0.69, "Si28": 0.26}, "work_function_eV": {"clean": 4.92, "with_it": 3.37}, "d_band_centre_of_the_bonded_atoms_when_clean_eV": -2.01, "moment_of_the_cell_μB": 0.7, "largest_move_of_a_slab_atom_Å": 0.81, "wavenumbers_cm-1": "25 34 45 55 57 73 76 94 112 124 149 163 178 195 203 214 217 230 245 247 265 266 272 283 290 321 379 394 431 440 458 482 583 756 785 925 934 981 986 998 1028 1039 1075 1078 1105 1142 1167 1192 1218 1229 1263 1266 1332 1365 1383 1384 1407 1415 1418 1421 1424 1432 1442 1442 1446 1446 1454 1460 2889 2892 2893 2897 2901 2918 2974 2992 2996 3005 3008 3012 3036 3049 3052 3053", "structure_Å": "Ni1 0.00 0.00 3.05; C2 -0.25 -2.24 4.86; H3 -0.31 -1.45 5.62; H4 0.12 -3.17 5.32; H5 -1.26 -2.40 4.46; N6 0.63 -1.83 3.75; C7 0.65 -2.91 2.73; H8 -0.38 -3.07 2.37; H9 1.28 -2.60 1.89; H10 1.04 -3.84 3.17; C11 2.02 -1.58 4.22; H12 2.36 -2.39 4.89; H13 2.67 -1.57 3.33; C14 2.07 -0.24 4.93; H15 3.11 -0.01 5.25; H16 1.45 -0.26 5.83; N17 1.55 0.83 4.04; C18 2.61 1.26 3.09; H19 2.22 2.02 2.42; H20 3.48 1.67 3.64; H21 2.94 0.41 2.48; C22 1.16 2.00 4.86; H23 0.83 2.81 4.20; H24 2.02 2.35 5.46; H25 0.33 1.72 5.52; Cl26 -1.90 -0.74 2.25; Cl27 -0.68 2.21 2.03; Si28 -1.56 4.55 1.16; Ni(s) -1.69 -0.56 -0.13; Si(s) -0.39 1.38 -0.06; Si(s) 0.22 5.09 -0.30; Si(s) -3.29 3.17 -0.22; Ni(s) -3.12 5.50 -0.22; Si(s) -1.56 7.10 -0.27"}}, "notes": ["Whatever has over nine atoms other than H is in a wider cell than the rest. Each energy is taken against its own cell's clean slab.", "Past the top further bonds part, to give Ni(tmeda)* + SiCl* + Cl*, so the path doesn't end at the equation's products, and any backward rate follows only from detailed balance."], "notes_on_the_results": {"doubts": ["The top moves an atom of the slab by 0.81 Å, so it doesn't simply lie on the face as that was cut."]}, "run_times": ["a search for a fragment's poses with the learned potential PET-MAD (147 atoms): 1,884 s on 16 vCPUs (AMD EPYC).", "a search for a step's saddles with the learned potential PET-MAD (148 atoms): 6,106 s on 16 vCPUs (AMD EPYC).", "rev-vdW-DF2 search for a saddle and its ends in our DFT code, with the learned potential PET-MAD choosing the steps, 2 runs (148 atoms): 773 to 15,116 s each on 16 vCPUs (AMD EPYC, Intel Xeon).", "rev-vdW-DF2 relaxation of a slab in our DFT code (120 atoms): 55 s on 16 vCPUs (AMD EPYC).", "rev-vdW-DF2 single point on a slab in our DFT code, with a search for lower electronic states, 2 runs (120 atoms): 36 to 471 s each on 16 vCPUs (AMD EPYC).", "r²SCAN+rVV10 single point on a slab in our DFT code, with a search for lower electronic states (120 atoms): 214 s on 16 vCPUs (AMD EPYC).", "optB88-vdW single point on a slab in our DFT code, with a search for lower electronic states (120 atoms): 69 s on 16 vCPUs (AMD EPYC).", "RPBE single point on a slab in our DFT code, with a search for lower electronic states (120 atoms): 54 s on 16 vCPUs (AMD EPYC).", "searches for saddles and their ends with a learned potential, and not DFT (148 atoms): 12 s on one shared H100.", "rev-vdW-DF2 single point on a slab in our DFT code, with a search for lower electronic states (148 atoms): 431 s on 32 vCPUs (Intel Xeon).", "r²SCAN+rVV10 single point on a slab in our DFT code, with a search for lower electronic states (148 atoms): 660 s on 32 vCPUs (Intel Xeon).", "optB88-vdW single point on a slab in our DFT code, with a search for lower electronic states (148 atoms): 817 s on 32 vCPUs (Intel Xeon).", "RPBE single point on a slab in our DFT code, with a search for lower electronic states (148 atoms): 348 s on 32 vCPUs (Intel Xeon).", "rev-vdW-DF2 force constants of an adsorbate by finite differences in our DFT code, 5 runs (148 atoms): 1,474 to 4,616 s each on 16 vCPUs (AMD EPYC, Intel Xeon)."]}